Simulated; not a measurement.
{"formula": "PbIBr", "space_group": "Pnma", "property": "point defect", "of": {"defect": "Se on Br's site"}, "method": {"name": "r²SCAN+rVV10 supercell at one k-point, searched from several starting structures in PBEsol, corrected for its size, and set against HSE06's band edges", "program": "VASP 6.6.1, with our DFT code for the band edges and the permittivity, and pydefect 0.10.1 for the correction", "known_error": "Twenty-four acceptors' levels were 0.26 eV from measured ones on average, and mostly too deep; formation energies were 0.5 eV off for Schottky and Frenkel pairs, nearly all in halides, and a like calculation of neutral oxygen vacancies was 0.8 eV off."}, "notes": ["Charges from +3 to −1 were calculated, in a supercell of 48 atoms whose images lie 12.4 Å apart. There, at one mean-value k-point, away from Γ, VASP relaxed 16 defect structures with PBEsol, and then, with r²SCAN+rVV10, the best at each charge that the defect held. A relaxation stops, often at its first step in the second functional, once it is predicted to gain under 4 meV more in the first or 8 meV in the second, and that gain is counted. One that runs out of steps may have up to 50 meV left. The size correction (after Kumagai and Oba) uses a static permittivity of 22 to 60 by axis.", "Only the nearest neighbours are listed, so longer bonds may be left out. In such a compound of Pb, HSE06's gap may be too wide as well as too narrow, and the levels' depths err with it. The edges' error also passes into the formation energies of charged states, and of those with a shallow or localised carrier.", "The remaining notes are on the crystal's structure and ground state.", "Without spin–orbit coupling, the gap in r²SCAN+rVV10 of a halide of Tl or Pb is typically about 10% too narrow.", "With spin–orbit coupling a gap in r²SCAN+rVV10 is usually too narrow, so it needn't be nearer the real one than the gap without."], "structure": {"cell": {"a": 8.664, "b": 4.443, "c": 10.485}, "sites": [["Pb", "4c", 0.1639, 0.25, 0.1546], ["I", "4c", 0.0004, 0.25, 0.6708], ["Br", "4c", 0.3428, 0.25, 0.4464]], "relaxed_in": "r²SCAN+rVV10", "starting_structure": "a calculated one from the Materials Project"}, "values": {"host_band_gap_eV": 3.26, "stable_charges": [3, 1, -1], "transition_levels": [{"charges": "+3/+1", "above_valence_band_eV": 0.62, "below_conduction_band_eV": 2.64}, {"charges": "+1/-1", "above_valence_band_eV": 0.86, "below_conduction_band_eV": 2.4}], "formation_energy_with_fermi_level_at_valence_band_top_eV": {"+3": -0.74, "+2": 0.02, "+1": 0.49, "-1": 2.2}, "formation_energy_with_fermi_level_in_mid_gap_eV": 0.58, "growth_for_these_energies": {"favours_the_defect": "most", "chemical_potentials_from_elements_at_0_K_eV": {"Se": -1.25, "Br": -1.54}, "in_equilibrium_with": ["I₂ gas at 1000 K and 1 bar", "solid PbSe from the Materials Project"]}}, "ground_state": {"method": "r²SCAN+rVV10", "program": "our DFT code", "energy_above_hull_meV_per_atom": 0, "magnetic_order": "none"}, "notes_on_the_results": {"notes": ["Aligned by the mean electrostatic potential, HSE06's valence-band top lies 0.30 eV below r²SCAN+rVV10's, and its conduction-band bottom 0.11 eV above r²SCAN+rVV10's, whose gap is 2.84 eV with the supercell's settings. These values leave out spin–orbit coupling, which narrows the ground state's gap by 0.75 eV. Unless it is said below, a deep level stays put while those edges move, so its depth changes by that edge's shift.", "The level (+3/+1) takes more than one electron at once (negative U), and there the charge +2 lies 0.15 eV higher. The level (+1/−1) takes more than one electron at once (negative U), and there the charge 0 lies 0.12 eV higher with its hole self-trapped (and its self-interaction taken out).", "At a charge of −1, it has 4 Pb at 2.80 to 3.13 Å, where Br had 4 Pb at 2.98 to 3.43 Å. At a charge of +1, it has 1 I at 2.54 Å and 3 Pb at 2.96 to 3.51 Å, where Br had 4 Pb at 2.98 to 3.43 Å (of which 1 Pb is now 4.32 Å away), and lies 0.8 Å off the site. At a charge of +3, it has 3 I at 2.57 to 2.92 Å and 2 Pb at 3.24 to 3.43 Å, where Br had 4 Pb at 2.98 to 3.43 Å (of which 2 Pb are now 4.50 to 4.54 Å away), and lies 1.5 Å off the site, and one I atom has moved 0.9 Å towards the defect's site.", "The following capture's numbers are only for information, and aren't settled, since one of its two states is never stable. At a charge of 0 the defect can capture an electron from the conduction-band bottom, which frees 2.52 eV. The atoms then move, by 8.9 amu^½ Å in mass-weighted distance, and give 0.94 eV to phonons, so the emission peaks at 1.58 eV. Of that relaxation, 0.22 eV is the correction for the cell's size, mostly for the ions' polarisation beyond it. The motion and its forces are only those within the cell. By the forces that set off that motion, the phonons' mean energy is 12 meV, and so the Huang–Rhys factor is 80. That makes the band 0.25 eV wide at half its height in the cold, and 0.52 eV at 300 K. The two states' parabolas cross 0.66 eV up, which is the classical barrier to capture without light. Any error in HSE06's gap passes into these energies. This capture is at the level (0/−1), 0.74 eV above the valence-band top and 2.52 eV below the conduction-band bottom. That isn't among the levels above, since the state at a charge of 0 misses being stable by 0.12 eV where it comes nearest. In that state the hole traps itself. 51% of its orbital is on one Se, with 28% on one I nearby. The Se's 4 bonds to Pb, of 2.80 to 3.13 Å, lengthen by between 0.04 and 0.59 Å. The Se moves 0.36 Å relative to those neighbours. Of the atoms that hold it, one I and one Se close from 3.89 to 3.37 Å.", "With the Fermi level at the valence-band top, the formation energy is 1.46 eV at a charge of 0. By these runs that charge is never stable.", "Br₂ and I₂ are taken as no richer than at 1000 K and 1 bar, and all else is at 0 K. With the Fermi level less than 0.25 eV above the valence-band top, or less than 1.05 eV below the conduction-band bottom, its energy is below zero, so it would form until it had pushed the Fermi level back."]}, "run_times": {"this_property": ["Our DFT code, r²SCAN single point, 2 runs (12 atoms): 7 s (45 k-points) and 16 s (108 k-points) on 4 vCPUs (AMD EPYC).", "Our DFT code, r²SCAN single point with band energies, 3 runs (12 atoms): from 15 s (45 k-points, bands at 64 k-points) to 43 s (72 k-points, bands at 4 k-points) on 4 vCPUs, summing to 81 s.", "Our DFT code, r²SCAN single point with band energies (12 atoms, 45 k-points, bands at 27 k-points): 3 s on one H100 GPU.", "Our DFT code, HSE06 single point with band energies (12 atoms, 45 k-points, bands at 7 k-points): 3.0 min on 16 vCPUs (Intel Xeon).", "Our DFT code, r²SCAN DFPT Γ-point phonons, permittivity and Born charges with their ground state (12 atoms, 45 k-points, 84-point k-mesh for the density and further k-points of its own for the field's response): 6 s on one H100 GPU.", "Our DFT code, r²SCAN DFPT Γ-point phonons with their ground state (12 atoms, 96 k-points): 46 s on 16 vCPUs (AMD EPYC).", "pydefect, finite-size charge corrections, 24 runs: 2 to 3 s each on 4 vCPUs, summing to 51 s.", "Its runs, timed or not, include those on the perfect crystal, and any on an element, but not those behind its hull of competing phases."]}}